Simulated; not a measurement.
{"formula": "SrMgAu4Zn2", "space_group": "R-3m", "property": "Mössbauer parameters", "of": {"nucleus": "197Au"}, "method": {"name": "r²SCAN", "program": "dft", "known_error": "Those of linear gold(I) were 11 to 38% too small, and those of square-planar gold(III) up to 1.9 mm/s off, most of all where the measured one is near zero."}, "notes": ["Spin–orbit coupling is left out, which can move the gradients at and beside Au. In our tests it moved some heavy elements' by next to nothing, and Bi's in Bi₂Se₃ by over half.", "The line was fitted to shifts from −1.47 to +2.45 mm/s, so one outside that range may be further off."], "structure": {"cell": {"a": 4.485, "c": 27.445}, "sites": [["Sr", "3a", 0, 0, 0], ["Mg", "3b", 0, 0, 0.5], ["Au", "6c", 0, 0, 0.1293], ["Au", "6c", 0, 0, 0.4034], ["Zn", "6c", 0, 0, 0.2376]], "relaxed_in": "r²SCAN", "starting_structure": "a calculated one from the Alexandria database"}, "values": {"sites": {"Au1": {"isomer_shift_mm_per_s": null, "quadrupole_splitting_mm_per_s": 0.54, "Vzz_1e21_V_per_m2": 5.06, "asymmetry": 0, "Vzz_axis": "along c (towards a neighbouring Zn)"}, "Au2": {"isomer_shift_mm_per_s": null, "quadrupole_splitting_mm_per_s": 1.67, "Vzz_1e21_V_per_m2": 15.7, "asymmetry": 0, "Vzz_axis": "along c (towards a neighbouring Mg)"}}}, "ground_state": {"method": "r²SCAN", "program": "dft", "energy_above_hull_meV_per_atom": 89, "magnetic_order": "none"}, "notes_on_the_results": {"notes": ["The parameters are for atoms at rest. Velocities are for the γ ray of 77.3 keV. The splitting has the sign of eQVzz, for the ground level's tabulated quadrupole moment Q of +547 mb (Stone, IAEA, INDC(NDS)-0833, 2021). A site's number counts its element's sites in the structure's order.", "At Au1 the isomer shift comes out as +3.38 mm/s.", "At Au2 the isomer shift comes out as +5.38 mm/s.", "By Löwdin's projections in the DFT code, Au1's d orbitals hold 9.81 electrons, and dxy + dx²−y² − (dxz + dyz)/2 − dz² is −0.01, with z along the axis of Vzz; Au2's d orbitals hold 9.76 electrons, and dxy + dx²−y² − (dxz + dyz)/2 − dz² is −0.02, with z along the axis of Vzz. These counts move charge from anions to cations, so they compare only between sites with like neighbours, and to about 0.03 electron. A positive imbalance makes Vzz more positive, but uneven p orbitals, which aren't counted, often outweigh it.", "The isomer shift is against a source in Pt, from the density at the nucleus by a straight line that is fitted to the measured shifts of 12 sites. It misses those by nearly a fifth of their range, so the shift isn't given as a value."]}, "run_times": {"this_property": ["r²SCAN single point with electric field gradients (8 atoms, 2,700 k-points): 79 s on 4 vCPUs (Intel Xeon).", "r²SCAN single point with electric field gradients on a coarser k-mesh as a check (8 atoms, 1,372 k-points): 54 s on 4 vCPUs (Intel Xeon).", "r²SCAN single point (8 atoms, 722 k-points): 27 s on 4 vCPUs (Intel Xeon).", "Together these used 11 vCPU-minutes."]}}